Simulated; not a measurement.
{"series": "Responses to fields and strains: GaN with n Cr on cation sites, in a cell of 48 formula units, stress-free", "what_changes": "the number n", "about": "These values are gathered from the members' own records, and the series may have further members that aren't given here. A pair of members is compared in the methods that have both. The methods disagree on it if two put it in opposite orders, each by more than any stated margin, and it's otherwise too close to tell if one is within that margin. Signs are counted likewise. A percentage is null where the mean size is within the margin. Agreement between methods doesn't show that they're right.", "quantities": [{"quantity": "the wurtzite phase's static permittivity along c", "methods_and_checks": ["DFT, for one domain at 0 K, from structures that the learned potential PET-MAD proposed. Each functional has its own relaxations. Against measurements, the static permittivity of stress-free cells in r²SCAN+rVV10 had errors of +0 to +1% (2 values) in GaN."], "members": [{"member": "n = 0 (Ga48N48)", "r²SCAN+rVV10": 10.54, "r²SCAN": 10.63, "PBEsol": 11.19, "LDA": 10.7, "HSE06": 10.28}, {"member": "n = 2 (Ga46Cr2N48)", "note": "Its own record lists a doubt. In r²SCAN+rVV10 and r²SCAN the wurtzite phase's gap is under 0.6 eV, where a functional's error in the gap can weigh heavily on the responses.", "r²SCAN+rVV10": 10.8, "r²SCAN": 10.88, "HSE06": 10.48}, {"member": "n = 4 (Ga44Cr4N48)", "note": "Its own record lists a doubt. In r²SCAN+rVV10 and r²SCAN the wurtzite phase's gap is under 0.6 eV, where a functional's error in the gap can weigh heavily on the responses.", "r²SCAN+rVV10": 12.21, "r²SCAN": 12.26, "HSE06": 10.93}, {"member": "n = 8 (Ga40Cr8N48)", "note": "No value in r²SCAN+rVV10. Its gap is under 0.3 eV, so no response was calculated. Its own record lists a doubt. In HSE06 the wurtzite cell would deform if it were wholly free, so its permittivity is only that of a held cell."}, {"member": "n = 12 (Ga36Cr12N48)", "note": "No value in r²SCAN+rVV10. Its gap is under 0.3 eV, so no response was calculated. Its own record lists a doubt. In the wurtzite phase the DFT code warned of changed_orbitals.", "HSE06": 12.13}]}, {"quantity": "the wurtzite phase's e33, in C/m²", "methods_and_checks": ["DFT, for one domain at 0 K, from structures that the learned potential PET-MAD proposed. Each functional has its own relaxations. This quantity wasn't checked against measurements in GaN."], "members": [{"member": "n = 0 (Ga48N48)", "r²SCAN+rVV10": 0.79, "r²SCAN": 0.73, "PBEsol": 0.75, "LDA": 0.81, "HSE06": 0.77}, {"member": "n = 2 (Ga46Cr2N48)", "note": "Its own record lists a doubt. In r²SCAN+rVV10 and r²SCAN the wurtzite phase's gap is under 0.6 eV, where a functional's error in the gap can weigh heavily on the responses.", "r²SCAN+rVV10": 0.87, "r²SCAN": 0.8, "HSE06": 0.85}, {"member": "n = 4 (Ga44Cr4N48)", "note": "Its own record lists a doubt. In r²SCAN+rVV10 and r²SCAN the wurtzite phase's gap is under 0.6 eV, where a functional's error in the gap can weigh heavily on the responses.", "r²SCAN+rVV10": 0.85, "r²SCAN": 0.78, "HSE06": 0.84}, {"member": "n = 8 (Ga40Cr8N48)", "note": "No value in r²SCAN+rVV10. Its gap is under 0.3 eV, so no response was calculated."}, {"member": "n = 12 (Ga36Cr12N48)", "note": "No value in r²SCAN+rVV10. Its gap is under 0.3 eV, so no response was calculated. Its own record lists a doubt. In the wurtzite phase the DFT code warned of changed_orbitals.", "HSE06": 1.16}], "agreement": {"margin": 0.015, "all methods": {"on_each_member's_sign": {"agree": 3, "disagree": 0}, "on_each_pair's_order": {"agree": 2, "disagree": 0, "too_close_to_tell": 1}}, "r²SCAN+rVV10 against HSE06": {"on_each_member's_sign": {"agree": 3, "disagree": 0}, "on_each_pair's_order": {"agree": 2, "disagree": 0, "too_close_to_tell": 1}, "mean_difference": 0.0167, "mean_absolute_difference_as_percent_of_the_mean_size": 2.0, "mean_absolute_difference_in_changes_between_members_as_percent_of_their_mean_size": 12.5}, "r²SCAN against HSE06": {"on_each_member's_sign": {"agree": 3, "disagree": 0}, "on_each_pair's_order": {"agree": 2, "disagree": 0, "too_close_to_tell": 1}, "mean_difference": -0.05, "mean_absolute_difference_as_percent_of_the_mean_size": 6.1, "mean_absolute_difference_in_changes_between_members_as_percent_of_their_mean_size": 25.0}}}, {"quantity": "the wurtzite phase's d33 with its plane clamped, in pm/V", "methods_and_checks": ["DFT, for one domain at 0 K, from structures that the learned potential PET-MAD proposed. Each functional has its own relaxations. This quantity wasn't checked against measurements in GaN."], "members": [{"member": "n = 0 (Ga48N48)", "r²SCAN+rVV10": 1.96, "r²SCAN": 1.82, "PBEsol": 1.96, "LDA": 1.98, "HSE06": 1.92}, {"member": "n = 2 (Ga46Cr2N48)", "note": "Its own record lists a doubt. In r²SCAN+rVV10 and r²SCAN the wurtzite phase's gap is under 0.6 eV, where a functional's error in the gap can weigh heavily on the responses. The wurtzite phase's softest strain has a modulus of 90 GPa in r²SCAN+rVV10, 89 GPa in r²SCAN and 50 GPa in HSE06, so the constants d that involve it are uncertain.", "r²SCAN+rVV10": 2.25, "r²SCAN": 2.1, "HSE06": 2.2}, {"member": "n = 4 (Ga44Cr4N48)", "note": "Its own record lists a doubt. In r²SCAN+rVV10 and r²SCAN the wurtzite phase's gap is under 0.6 eV, where a functional's error in the gap can weigh heavily on the responses.", "r²SCAN+rVV10": 2.24, "r²SCAN": 2.08, "HSE06": 2.29}, {"member": "n = 8 (Ga40Cr8N48)", "note": "No value in r²SCAN+rVV10. Its gap is under 0.3 eV, so no response was calculated."}, {"member": "n = 12 (Ga36Cr12N48)", "note": "No value in r²SCAN+rVV10. Its gap is under 0.3 eV, so no response was calculated. Its own record lists a doubt. The wurtzite phase's softest strain has a modulus of 1 GPa in HSE06, so the constants d that involve it are uncertain. In the wurtzite phase the DFT code warned of changed_orbitals.", "HSE06": 3.85}], "agreement": {"margin": 0.05, "all methods": {"on_each_member's_sign": {"agree": 3, "disagree": 0}, "on_each_pair's_order": {"agree": 2, "disagree": 0, "too_close_to_tell": 1}}, "r²SCAN+rVV10 against HSE06": {"on_each_member's_sign": {"agree": 3, "disagree": 0}, "on_each_pair's_order": {"agree": 2, "disagree": 0, "too_close_to_tell": 1}, "mean_difference": 0.0133, "mean_absolute_difference_as_percent_of_the_mean_size": 2.2, "mean_absolute_difference_in_changes_between_members_as_percent_of_their_mean_size": 27.0}, "r²SCAN against HSE06": {"on_each_member's_sign": {"agree": 3, "disagree": 0}, "on_each_pair's_order": {"agree": 2, "disagree": 0, "too_close_to_tell": 1}, "mean_difference": -0.137, "mean_absolute_difference_as_percent_of_the_mean_size": 6.4, "mean_absolute_difference_in_changes_between_members_as_percent_of_their_mean_size": 29.7}}}, {"quantity": "the wurtzite phase's thickness coupling kt², in %", "methods_and_checks": ["DFT, for one domain at 0 K, from structures that the learned potential PET-MAD proposed. Each functional has its own relaxations. This quantity wasn't checked against measurements in GaN."], "members": [{"member": "n = 0 (Ga48N48)", "r²SCAN+rVV10": 1.6, "r²SCAN": 1.4, "PBEsol": 1.5, "LDA": 1.7, "HSE06": 1.6}, {"member": "n = 2 (Ga46Cr2N48)", "note": "Its own record lists a doubt. In r²SCAN+rVV10 and r²SCAN the wurtzite phase's gap is under 0.6 eV, where a functional's error in the gap can weigh heavily on the responses.", "r²SCAN+rVV10": 2.0, "r²SCAN": 1.7, "HSE06": 2.0}, {"member": "n = 4 (Ga44Cr4N48)", "note": "Its own record lists a doubt. In r²SCAN+rVV10 and r²SCAN the wurtzite phase's gap is under 0.6 eV, where a functional's error in the gap can weigh heavily on the responses.", "r²SCAN+rVV10": 1.7, "r²SCAN": 1.5, "HSE06": 1.9}, {"member": "n = 8 (Ga40Cr8N48)", "note": "No value in r²SCAN+rVV10. Its gap is under 0.3 eV, so no response was calculated."}, {"member": "n = 12 (Ga36Cr12N48)", "note": "No value in r²SCAN+rVV10. Its gap is under 0.3 eV, so no response was calculated. Its own record lists a doubt. In the wurtzite phase the DFT code warned of changed_orbitals.", "HSE06": 4.0}], "agreement": {"margin": 0.15, "all methods": {"on_each_member's_sign": {"agree": 3, "disagree": 0}, "on_each_pair's_order": {"agree": 1, "disagree": 0, "too_close_to_tell": 2}}, "r²SCAN+rVV10 against HSE06": {"on_each_member's_sign": {"agree": 3, "disagree": 0}, "on_each_pair's_order": {"agree": 1, "disagree": 0, "too_close_to_tell": 2}, "mean_difference": -0.0667, "mean_absolute_difference_as_percent_of_the_mean_size": 3.6, "mean_absolute_difference_in_changes_between_members_as_percent_of_their_mean_size": 50.0}, "r²SCAN against HSE06": {"on_each_member's_sign": {"agree": 3, "disagree": 0}, "on_each_pair's_order": {"agree": 1, "disagree": 0, "too_close_to_tell": 2}, "mean_difference": -0.3, "mean_absolute_difference_as_percent_of_the_mean_size": 16.4, "mean_absolute_difference_in_changes_between_members_as_percent_of_their_mean_size": 50.0}}}, {"quantity": "the wurtzite phase's C33, in GPa", "methods_and_checks": ["DFT, for one domain at 0 K, from structures that the learned potential PET-MAD proposed. Each functional has its own relaxations. Against measurements, the stiffness of stress-free cells in r²SCAN+rVV10 had errors of −2 to +5% (5 values) in GaN."], "members": [{"member": "n = 0 (Ga48N48)", "r²SCAN+rVV10": 404.0, "r²SCAN": 399.0, "PBEsol": 382.0, "LDA": 409.0, "HSE06": 401.0}, {"member": "n = 2 (Ga46Cr2N48)", "note": "Its own record lists a doubt. In r²SCAN+rVV10 and r²SCAN the wurtzite phase's gap is under 0.6 eV, where a functional's error in the gap can weigh heavily on the responses.", "r²SCAN+rVV10": 386.0, "r²SCAN": 382.0, "HSE06": 385.0}, {"member": "n = 4 (Ga44Cr4N48)", "note": "Its own record lists a doubt. In r²SCAN+rVV10 and r²SCAN the wurtzite phase's gap is under 0.6 eV, where a functional's error in the gap can weigh heavily on the responses.", "r²SCAN+rVV10": 378.0, "r²SCAN": 374.0, "HSE06": 365.0}, {"member": "n = 8 (Ga40Cr8N48)", "note": "No value in r²SCAN+rVV10. Its gap is under 0.3 eV, so no response was calculated."}, {"member": "n = 12 (Ga36Cr12N48)", "note": "No value in r²SCAN+rVV10. Its gap is under 0.3 eV, so no response was calculated. Its own record lists a doubt. In the wurtzite phase the DFT code warned of changed_orbitals.", "HSE06": 301.0}], "agreement": {"margin": 1.5, "all methods": {"on_each_member's_sign": {"agree": 3, "disagree": 0}, "on_each_pair's_order": {"agree": 3, "disagree": 0}}, "r²SCAN+rVV10 against HSE06": {"on_each_member's_sign": {"agree": 3, "disagree": 0}, "on_each_pair's_order": {"agree": 3, "disagree": 0}, "mean_difference": 5.67, "mean_absolute_difference_as_percent_of_the_mean_size": 1.5, "mean_absolute_difference_in_changes_between_members_as_percent_of_their_mean_size": 33.3}, "r²SCAN against HSE06": {"on_each_member's_sign": {"agree": 3, "disagree": 0}, "on_each_pair's_order": {"agree": 3, "disagree": 0}, "mean_difference": 1.33, "mean_absolute_difference_as_percent_of_the_mean_size": 1.2, "mean_absolute_difference_in_changes_between_members_as_percent_of_their_mean_size": 33.3}}}]}